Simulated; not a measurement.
{"formula": "CdCoPu2O8", "space_group": "Cmmm", "property": "magnetic ground state among collinear orders", "method": {"name": "r²SCAN+U (U = 2.3 eV on Co and 1 eV on Pu)", "program": "dft", "known_error": "On oxides and halides with a U in our tests, it told rightly whether a magnet has a net moment or is an antiferromagnet in 158 of 184, missed measured ordered moments by 0.3 μB on average, and gave an order to 10 of 11 that really have none."}, "notes": ["The moments are spins alone, and a site's is that within a sphere whose radius is about 0.4 of its atom's shortest bond.", "A label such as O1 counts that element's sites, in the structure's order.", "The values with spin–orbit coupling rest on a further run, with no atom moved and the spins started along c. All the others leave it out. A small change in an actinide's spin doesn't show that the coupling matters little.", "The moments on plutonium are the spins alone, without the orbital moment, which opposes the spin and is usually as large or larger. The real moments on plutonium, and their order, may be quite different, or they may vanish.", "In our tests on oxides, the gap in r²SCAN with a U missed measured ones by 0.5 eV on average, and was about as often too wide as too narrow."], "caution": "Some of these results are doubtful; see the notes after them.", "values": {"magnetic_order": "antiferromagnetic", "kind_of_order_is_decided_in_this_method": true, "net_moment_μB_per_formula_unit": 0.0, "site_moments_μB": {"Co": [2.57, -2.57], "Pu": [2.02, -2.02], "O1": [0.08, -0.08], "O2": [0.12, -0.12], "O3": [0.13, -0.13]}, "with_spin_orbit": {"sizes_of_spin_moments_μB": {"Co": 2.57, "Pu": 1.84}}, "without_it_on_the_same_k_points": {"sizes_of_spin_moments_μB": {"Co": 2.57, "Pu": 2.02}}, "list_of_orders": [{"order": "the ground state's order (spins opposed in none of the Pu–Pu pairs at 3.42 Å, none at 3.57 Å, none of the Co–Pu pairs at 3.72 Å, all at 3.79 Å and all of the Co–Co pairs at 4.70 Å)", "energy_meV_per_magnetic_atom": -3.6}, {"order": "parallel spins", "energy_meV_per_magnetic_atom": 0}, {"order": "spins opposed in none of the Pu–Pu pairs at 3.42 Å, none at 3.57 Å, half of the Co–Pu pairs at 3.72 Å, half at 3.79 Å and none of the Co–Co pairs at 4.70 Å", "energy_meV_per_magnetic_atom": 14.1}, {"order": "Co opposed to Pu (spins opposed in none of the Pu–Pu pairs at 3.42 Å, none at 3.57 Å, all of the Co–Pu pairs at 3.72 Å, all at 3.79 Å and none of the Co–Co pairs at 4.70 Å)", "energy_meV_per_magnetic_atom": 33}, {"order": "spins opposed in all of the Pu–Pu pairs at 3.42 Å, none at 3.57 Å, half of the Co–Pu pairs at 3.72 Å, half at 3.79 Å and none of the Co–Co pairs at 4.70 Å", "energy_meV_per_magnetic_atom": 34}]}, "structure": {"cell": {"a": 6.612, "b": 6.753, "c": 6.998}, "sites": [["Cd", "2a", 0, 0, 0], ["Co", "2d", 0, 0, 0.5], ["Pu", "4l", 0, 0.5, 0.2552], ["O", "4i", 0, 0.3156, 0], ["O", "4j", 0, 0.3005, 0.5], ["O", "8o", 0.2126, 0, 0.2658]], "relaxed_in": "r²SCAN+U (U = 2.3 eV on Co and 1 eV on Pu)", "starting_structure": "a calculated one from the Alexandria database"}, "ground_state": {"method": "r²SCAN+U", "program": "dft", "energy_above_hull_meV_per_atom": 127}, "notes_on_the_results": {"notes": ["By their coarse meshes of k-points, the list's energies can be several meV off.", "Spins are parallel out to 3.72 Å, and opposed in all of the Co–Pu pairs at 3.79 Å and in all of the Co–Co pairs at 4.73 Å. The spins form alternating (010) layers, 3.4 Å apart.", "This is the lowest state found from 18 collinear starts. The list's distances and energies, per Co or Pu atom, are from rougher runs with fewer k-points, on the structure relaxed from parallel spins. With the two compared states relaxed and with the full k-points, this state lies 4.0 meV per Co or Pu atom below parallel spins. The list leaves out further states, from +14.5 up.", "An order of the f orbitals strains the crystal by up to 0.8% and shifts atoms by up to 0.06 Å, which is averaged out in the structure that is given.", "The electrons with a U may settle in several states, and this is the lowest that a search found in this cell. The orbitals with a U have less symmetry than the starting structure, and the atoms were free to follow. A run that starts from free atoms' orbitals, with high parallel spins, ends instead in a metal. That lies 12 meV per atom above the lowest state that a search of the orbitals finds, with both on a starting guess that a learned potential had relaxed and DFT hadn't."]}}